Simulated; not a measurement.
{"formula": "K3InCl4", "space_group": "Cmmm", "property": "orbital make-up of the electronic states", "method": {"name": "r²SCAN+rVV10, with Löwdin's projections of the states", "program": "our DFT code", "known_error": "In our tests on 61 crystals, our DFT code and VASP agreed within 0.05 eV on a centre and 1 point on a share nine times in ten, but another choice of orbitals often changes a share by 10 to 60% of itself, and typically moves a centre by 0.1 eV, or by 0.3 for an early metal's d and 0.7 for a metal's p."}, "notes": ["Our DFT code projects the states on free atoms' orbitals, made orthogonal by Löwdin's method, and our own script averages over energy, so counts and shares are approximate.", "A shell's centre is the mean energy of the middle 80% of its filled states, over all its element's atoms, and its marks are the means around their 10% and 90% points. Its count includes its share of the bonds, so a formally empty shell has one too.", "Energies are from the valence-band top, and states are counted down to −17 eV. A shell may have gaps between its marks, so its centre is a mean and needn't be a level. Weight in a distant band can pull a mark far out, and the centre too.", "The shares of the highest filled and the lowest empty state are means over any states that are degenerate with them. Those within 0.3 eV can differ, since a flatter band nearby can outweigh that state.", "The rest of the states lies in shells that aren't named, such as most elements' outer s, or in no orbital, as between the atoms. Most metals' empty p shells aren't projected on, so their neighbours' counts and shares take in part of that weight.", "These states are calculated without spin–orbit coupling, which would split In 5p.", "The remaining notes are on the crystal's structure and ground state.", "The gap of a halide in r²SCAN+rVV10 is typically 25 to 35% too narrow, by our tests."], "structure": {"cell": {"a": 8.886, "b": 12.519, "c": 4.417}, "sites": [["K", "2a", 0, 0, 0], ["K", "4f", 0.25, 0.25, 0.5], ["In", "2b", 0.5, 0, 0], ["Cl", "4h", 0.2438, 0, 0.5], ["Cl", "4i", 0, 0.2475, 0]], "relaxed_in": "r²SCAN+rVV10", "starting_structure": "a calculated one from the Alexandria database"}, "values": {"filled_shells": {"K 3p": {"electrons_per_atom": 6.0, "centre_eV": -12.55, "lower_mark_eV": -12.7, "upper_mark_eV": -12.4}, "In 5s": {"electrons_per_atom": 1.9, "centre_eV": -1.95, "lower_mark_eV": -4.0, "upper_mark_eV": 0.0}, "In 5p": {"electrons_per_atom": 0.8, "centre_eV": null, "lower_mark_eV": null, "upper_mark_eV": -2.3}, "Cl 3p": {"electrons_per_atom": 5.7, "centre_eV": -2.27, "lower_mark_eV": -3.0, "upper_mark_eV": -1.8}}, "shares_within_0.3_eV_of_the_valence_band_top_percent": {"In 5s": 49, "Cl 3p": 47, "the rest": 4}, "shares_within_0.3_eV_of_the_conduction_band_bottom_percent": {"In 5p": 69, "Cl 3p": 9, "the rest": 21}, "shares_of_the_highest_filled_state_percent": {"In 5s": 53, "Cl 3p": 46, "the rest": 2}, "shares_of_the_lowest_empty_state_percent": {"In 5p": 60, "Cl 3p": 4, "the rest": 37}}, "ground_state": {"method": "r²SCAN+rVV10", "program": "our DFT code", "energy_above_hull_meV_per_atom": 41, "magnetic_order": "none"}, "notes_on_the_results": {"notes": ["Part of In 5p lies far down, among the s bands, which pull its lower mark down to −14.5 eV, and can pull its centre too, which comes out at −4.54 eV, so neither is given as a value.", "The highest energy at which K 3p holds most of the states is −12.37 eV, and the next band begins 8.20 eV above that."]}, "run_times": {"this_property": ["Our DFT code, r²SCAN+rVV10 single point with density of states (8 atoms, 96 k-points, 832-point k-mesh for the density of states): 20 s on 16 vCPUs (Intel Xeon)."]}}